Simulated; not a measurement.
{"formula": "MgGa2S4", "space_group": "R-3m", "property": "one free layer's structure and bands, and the energy to peel it off the crystal", "method": {"name": "r²SCAN+rVV10, with HSE06 for the gap that is marked so", "program": "dft", "known_error": "In our tests its exfoliation energies lay within the wide scatter of measurements for three crystals and 35% under the one measurement for a fourth, the gaps of 11 monolayers were on average a fifth narrower than tunnelling spectra give on a substrate (which itself narrows them), and the ionisation energies of three dichalcogenides were within 0.15 eV of the usual values on a substrate, so that with the narrow gaps their affinities came out 0.4 to 0.6 eV too large, while wide-gap BN's ionisation energy was 1.5 eV too small. Those tests were all without HSE06."}, "notes": ["The layer's values leave out spin–orbit coupling.", "The shortest contact between the crystal's layers is S–S.", "The layer was relaxed with about 14 Å of vacuum between its images, keeping its symmetry, and wasn't tested for distortions or unstable vibrations. Its cell is converged to about 0.3% by its stress, with any steps made between relaxations in fixed cells.", "The space group and the ground state are the bulk crystal's, as are the sizes of the errors in the later notes, though their warnings about the method hold for the layer too.", "The remaining notes are on the crystal's structure and ground state.", "The gap in r²SCAN+rVV10 is typically 20 to 30% too narrow, by our tests."], "caution": "Some of these results are doubtful; see the notes after them.", "values": {"exfoliation_energy_meV_per_Å2": 15.9, "exfoliation_energy_meV_per_atom": 27, "layer_band_gap_eV": 1.85, "layer_gap_is_direct": true, "layer_valence_top_at": "Γ", "layer_conduction_bottom_at": "Γ", "layer_band_gap_hse06_eV": 2.44, "layer_ionisation_energy_eV": 5.77, "layer_electron_affinity_eV": 3.92, "layer_magnetic_order": "none", "layer_thickness_between_outermost_nuclei_Å": 9.06, "layer_strain_when_freed_percent": 0.0, "layer_spacing_in_the_crystal_Å": 12.22, "shortest_contact_between_layers_Å": 3.82}, "structure": {"free_layer": {"layer_group_in_its_standard_setting": "p-3m1", "cell": {"a": 3.695, "b": 3.695, "gamma": 120.0}, "columns": ["element", "x", "y", "height_Å"], "atoms": [["Mg", 0.0, 0.0, 0.0], ["Ga", 0.3333, 0.6667, -3.536], ["Ga", 0.6667, 0.3333, 3.536], ["S", 0.0, 0.0, -4.528], ["S", 0.3333, 0.6667, -1.357], ["S", 0.6667, 0.3333, 1.357], ["S", 0.0, 0.0, 4.528]], "relaxed_in": "r²SCAN+rVV10"}, "bulk_crystal": {"cell": {"a": 3.695, "c": 36.666}, "sites": [["Mg", "3a", 0, 0, 0], ["Ga", "6c", 0, 0, 0.2369], ["S", "6c", 0, 0, 0.1234], ["S", "6c", 0, 0, 0.2963]], "relaxed_in": "r²SCAN+rVV10", "starting_structure": "a calculated one from the Alexandria database"}}, "ground_state": {"method": "r²SCAN+rVV10", "program": "dft", "energy_above_hull_meV_per_atom": 10, "magnetic_order": "none"}, "notes_on_the_results": {"notes": ["Where the edges lie is less sure than the gap, since other valleys may come close.", "In HSE06, by the DFT code, at the same positions and without spin–orbit coupling, the layer's gap is 2.44 eV, direct or nearly so. The crystal's gap in HSE06 is 2.29 eV.", "The remaining notes are on the crystal's structure and ground state.", "The crystal lies 10 meV per atom above another structure of this formula, one from the Materials Project in space group C2/c."]}, "run_times": {"this_property": ["r²SCAN+rVV10 single point, 2 runs (7 atoms): 7 s (108 k-points) and 7 s (36 k-points, cell with vacuum) on 4 vCPUs (AMD EPYC).", "r²SCAN+rVV10 relaxation in a fixed cell, 2 runs (7 atoms, 36 k-points, cell with vacuum, 4 steps): 8 to 11 s each on 4 vCPUs (AMD EPYC).", "r²SCAN+rVV10 single point, 4 runs (7 atoms): from 5 s to 12 s (both of those: 108 k-points) on 4 vCPUs (AMD EPYC), summing to 29 s.", "r²SCAN+rVV10 single point with band energies, 2 runs (7 atoms, 36 k-points, cell with vacuum): 6 s (bands at 4 k-points) and 10 s (bands at 42 k-points) on 4 vCPUs (AMD EPYC).", "HSE06 single point with band energies, 2 runs (7 atoms): 8 s (36 k-points, bands at 1 k-point, cell with vacuum) and 12 s (100 k-points, bands at 2 k-points) on 16 vCPUs (AMD EPYC).", "Together these used 11 vCPU-minutes."]}}